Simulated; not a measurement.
{"formula": "NaMnPaN3", "space_group": "C2/m", "property": "effective masses", "method": {"name": "r²SCAN without spin–orbit coupling or phonons, as the bare bands' conductivity masses, averaged over each edge's carriers at 300 K", "program": "The DFT code and BoltzTraP2 26.3.1", "known_error": "We have no test on magnets or on f bands, whose masses depend strongly on the functional."}, "notes": ["A carrier's mass is the harmonic mean over directions.", "The distance to the next band is the least at one k-point, among the states within 0.1 eV of the edge.", "The masses are averaged over magnetic domains.", "The moments are held in their order, which a real crystal may have lost at 300 K. Another order, even of nearly the same energy, can halve or double a heavy mass.", "In reality an actinide's 5f bands are much changed by spin–orbit coupling and by correlation, which are left out, so the figures for any edge that is made of them are only a rough guide.", "The remaining notes are on the crystal's structure and ground state.", "Few compounds of Pa have been made, so a missing competing phase is likelier than usual.", "r²SCAN can choose the wrong magnetic order, or give one to a crystal that really has none."], "caution": "Some of these results are doubtful; see the notes after them.", "values": {"electron_mass_mₑ": 2.0, "electron_masses_by_direction_mₑ": {"along c": 1.0, "along b": 2.0, "normal to the bc plane": 26}, "electron_density_of_states_mass_mₑ": 3.6, "effective_density_of_conduction_states_at_300_K_per_cm3": 1.7e+20, "distance_to_the_next_conduction_band_of_its_spin_eV": 0.41, "hole_mass_mₑ": 2.3, "hole_masses_by_direction_mₑ": {"along b": 1.1, "at 3° from the normal to the bc plane": 3.3, "at 3° from c": 12}, "hole_density_of_states_mass_mₑ": 4.7, "effective_density_of_valence_states_at_300_K_per_cm3": 2.6e+20, "distance_to_the_next_valence_band_of_its_spin_eV": 0.0}, "structure": {"cell": {"a": 12.982, "b": 3.768, "c": 6.723, "beta": 104.79}, "sites": [["Na", "4i", 0.1516, 0, 0.0751], ["Mn", "4i", 0.4933, 0, 0.7456], ["Pa", "4i", 0.1519, 0, 0.5909], ["N", "4i", 0.0081, 0, 0.2893], ["N", "4i", 0.3317, 0, 0.6257], ["N", "4i", 0.352, 0, 0.2121]], "relaxed_in": "r²SCAN", "starting_structure": "a calculated one from the Alexandria database"}, "ground_state": {"method": "r²SCAN", "program": "dft", "energy_above_hull_meV_per_atom": 61, "magnetic_order": "antiferromagnetic"}, "notes_on_the_results": {"notes": ["The gap of these bands, 0.46 eV, is well under HSE06's, 1.40, but HSE06 can overstate the gaps of such compounds, so either may be the nearer.", "The real crystal may be a metal, without these band edges.", "The magnetic cell is twice as large as the crystal's primitive cell. That folds the bands, so the next band can be the same one, brought from another wavevector.", "The interpolation failed our checks on a uniform k-mesh of 180 points, so these masses are from one of 540, with any finer points near the band edges.", "The remaining notes are on the crystal's structure and ground state.", "Without a U, the gap in r²SCAN of a compound with moments on an open d shell can be several times too narrow."]}, "run_times": {"this_property": ["r²SCAN single point with band energies, 14 runs (24 atoms, 144 k-points, spin-polarised): from 31 s (bands at 264 k-points) to 4.4 min (bands at 388 k-points) on 16 vCPUs, summing to 21 min.", "BoltzTraP2, band interpolation and Boltzmann transport (24 atoms, 12 bands, 594 irreducible k-points): 9 s on 4 vCPUs (Intel Xeon).", "BoltzTraP2, band interpolation and Boltzmann transport (24 atoms, 12 bands, 1,782 irreducible k-points): 54 s on 32 vCPUs (AMD EPYC).", "Together these used 6.1 vCPU-hours."]}}